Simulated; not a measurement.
{"formula": "Ba2Pd6BSb", "space_group": "R-3m", "property": "Mössbauer parameters", "of": {"nucleus": "121Sb"}, "method": {"name": "r²SCAN", "program": "dft", "known_error": "In our tests its isomer shifts missed 16 measured ones by 0.5 mm/s on average, and its quadrupole couplings missed 83 measured ones of various elements, three of them Sb's, by 10% in the median."}, "notes": ["The parameters are for atoms at rest. Velocities are for the γ ray of 37.13 keV. The coupling is eQVzz, for the ground level's tabulated quadrupole moment Q of −543 mb (Stone, IAEA, INDC(NDS)-0833, 2021).", "The isomer shift is against InSb, from the density at the nucleus by a straight line that is fitted to the measured shifts of 16 sites. In our tests that line put InSb itself at +0.47 mm/s, and not at zero. How well it ranks similar crystals hasn't been tested.", "Spin–orbit coupling is left out, which can move the gradients at and beside Sb. In our tests it moved some heavy elements' by next to nothing, and Bi's in Bi₂Se₃ by over half."], "caution": "Some of these results are doubtful; see the notes after them.", "values": {"sites": {"Sb": {"isomer_shift_mm_per_s": 2.21, "quadrupole_coupling_mm_per_s": 0.09, "Vzz_1e21_V_per_m2": -0.2, "asymmetry": 0, "Vzz_axis": "along c"}}}, "structure": {"cell": {"a": 6.083, "c": 19.319}, "sites": [["Ba", "6c", 0, 0, 0.2245], ["Pd", "18h", 0.1588, 0.8412, 0.6119], ["B", "3a", 0, 0, 0], ["Sb", "3b", 0, 0, 0.5]], "relaxed_in": "r²SCAN", "starting_structure": "a calculated one from the Alexandria database"}, "ground_state": {"method": "r²SCAN", "program": "dft", "energy_above_hull_meV_per_atom": 34, "magnetic_order": "none"}, "notes_on_the_results": {"notes": ["At Sb, a coarser mesh of k-points changes the quadrupole coupling by 0.01 mm/s.", "By Löwdin's projections, Sb's valence shell holds 1.46 s and 3.67 p electrons, of which the p orbital along the axis of Vzz holds 1.23 electrons, and the two across it 1.22 each on average. These counts move charge from anions to cations, so they compare only between sites with like neighbours, and to about 0.03 electron. In our tests an imbalance of under 0.2 electron followed the gradient poorly. In a few test crystals an s electron was worth about −19 mm/s of shift, and a p electron +1."]}, "run_times": {"this_property": ["r²SCAN single point with electric field gradients, 2 runs (10 atoms): 14 s (11×11×11 k-mesh) and 18 s (1,960 k-points) on 16 vCPUs (AMD EPYC).", "r²SCAN single point (10 atoms, 448 k-points): 25 s on 4 vCPUs (AMD EPYC).", "Together these used 10 vCPU-minutes."]}}